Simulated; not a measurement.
{"formula": "SiC", "space_group": "P3m1", "property": "Bader charges", "method": {"name": "r²SCAN, with Bader's analysis of the density", "program": "our DFT code", "known_error": "In our tests on over 100 crystals, our DFT code's and VASP's mean charges of an element differed by 0.01 e in the median, and by about 0.3 e at most, in perchlorates, where our DFT code's match a calculation with all the electrons."}, "notes": ["A Bader charge is not an oxidation state: in a salt it's usually smaller, and in an alloy it also counts how the atoms share the space.", "Our own script averages the atoms' charges, and gives any maximum of the density on a bond between two like atoms of a non-metal or metalloid to those atoms.", "The remaining notes are on the crystal's structure and ground state.", "The gap in r²SCAN is typically 20 to 30% too narrow, by our tests."], "caution": "The crystal's structure or ground state is in some doubt; see the notes after the results.", "values": {"mean_charges_e": {"Si": 2.88, "C": -2.88}, "mean_basin_volumes_Å3": {"Si": 4.3, "C": 16.4}}, "structure": {"cell": {"a": 3.079, "c": 90.638}, "sites": [["Si", "1a", 0, 0, 0], ["Si", "1a", 0, 0, 0.0556], ["Si", "1a", 0, 0, 0.1112], ["Si", "1a", 0, 0, 0.2222], ["Si", "1a", 0, 0, 0.2778], ["Si", "1a", 0, 0, 0.3889], ["Si", "1a", 0, 0, 0.4445], ["Si", "1a", 0, 0, 0.5556], ["Si", "1a", 0, 0, 0.6667], ["Si", "1a", 0, 0, 0.7223], ["Si", "1a", 0, 0, 0.8333], ["Si", "1a", 0, 0, 0.8889], ["Si", "1b", "1/3", "2/3", 0.0278], ["Si", "1b", "1/3", "2/3", 0.1389], ["Si", "1b", "1/3", "2/3", 0.1945], ["Si", "1b", "1/3", "2/3", 0.3056], ["Si", "1b", "1/3", "2/3", 0.3612], ["Si", "1b", "1/3", "2/3", 0.4722], ["Si", "1b", "1/3", "2/3", 0.5278], ["Si", "1b", "1/3", "2/3", 0.6111], ["Si", "1b", "1/3", "2/3", 0.6945], ["Si", "1b", "1/3", "2/3", 0.7778], ["Si", "1b", "1/3", "2/3", 0.8611], ["Si", "1b", "1/3", "2/3", 0.9445], ["Si", "1c", "2/3", "1/3", 0.0834], ["Si", "1c", "2/3", "1/3", 0.1667], ["Si", "1c", "2/3", "1/3", 0.25], ["Si", "1c", "2/3", "1/3", 0.3334], ["Si", "1c", "2/3", "1/3", 0.4167], ["Si", "1c", "2/3", "1/3", 0.5], ["Si", "1c", "2/3", "1/3", 0.5833], ["Si", "1c", "2/3", "1/3", 0.6389], ["Si", "1c", "2/3", "1/3", 0.75], ["Si", "1c", "2/3", "1/3", 0.8056], ["Si", "1c", "2/3", "1/3", 0.9167], ["Si", "1c", "2/3", "1/3", 0.9723], ["C", "1a", 0, 0, 0.0208], ["C", "1a", 0, 0, 0.0764], ["C", "1a", 0, 0, 0.132], ["C", "1a", 0, 0, 0.2431], ["C", "1a", 0, 0, 0.2987], ["C", "1a", 0, 0, 0.4097], ["C", "1a", 0, 0, 0.4653], ["C", "1a", 0, 0, 0.5764], ["C", "1a", 0, 0, 0.6875], ["C", "1a", 0, 0, 0.7431], ["C", "1a", 0, 0, 0.8542], ["C", "1a", 0, 0, 0.9098], ["C", "1b", "1/3", "2/3", 0.0487], ["C", "1b", "1/3", "2/3", 0.1597], ["C", "1b", "1/3", "2/3", 0.2153], ["C", "1b", "1/3", "2/3", 0.3264], ["C", "1b", "1/3", "2/3", 0.382], ["C", "1b", "1/3", "2/3", 0.4931], ["C", "1b", "1/3", "2/3", 0.5487], ["C", "1b", "1/3", "2/3", 0.632], ["C", "1b", "1/3", "2/3", 0.7154], ["C", "1b", "1/3", "2/3", 0.7987], ["C", "1b", "1/3", "2/3", 0.882], ["C", "1b", "1/3", "2/3", 0.9654], ["C", "1c", "2/3", "1/3", 0.1043], ["C", "1c", "2/3", "1/3", 0.1876], ["C", "1c", "2/3", "1/3", 0.2709], ["C", "1c", "2/3", "1/3", 0.3543], ["C", "1c", "2/3", "1/3", 0.4376], ["C", "1c", "2/3", "1/3", 0.5209], ["C", "1c", "2/3", "1/3", 0.6042], ["C", "1c", "2/3", "1/3", 0.6598], ["C", "1c", "2/3", "1/3", 0.7708], ["C", "1c", "2/3", "1/3", 0.8264], ["C", "1c", "2/3", "1/3", 0.9375], ["C", "1c", "2/3", "1/3", 0.9931]], "relaxed_in": "r²SCAN", "starting_structure": "a measured one from the Crystallography Open Database"}, "ground_state": {"method": "r²SCAN", "program": "our DFT code", "energy_above_hull_meV_per_atom": 0, "magnetic_order": "none"}, "notes_on_the_results": {"notes": ["The remaining notes are on the crystal's structure and ground state.", "Another structure of this formula is level with the crystal within the error of its estimate. The estimate rests on a stored DFT result in VASP's r²SCAN, shifted by a fit to the scale of our DFT code's r²SCAN. Only the shift depends on a structure that a learned potential relaxed."]}, "run_times": {"this_property": ["Our DFT code, r²SCAN single point with Bader charges (72 atoms, 144 k-points): 74 s on 16 vCPUs (AMD EPYC)."]}}